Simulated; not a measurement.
{"formula": "Y2Rh2O7", "space_group": "Fd-3m", "property": "magnetic ground state among collinear orders", "method": {"name": "r²SCAN", "program": "dft", "known_error": "On oxides and halides that come out as metals without a U in our tests, it told rightly whether a magnet has a net moment or is an antiferromagnet in 25 of 44, and gave moments to 32 of 38 that have no magnetic order. Its competing phases and elements may have used any of our builds. Put on one zero, their energies agreed within 0.13 meV per atom in nine of ten, but about one magnetic run in fifty ended in another state."}, "notes": ["The moments are spins alone, and a site's is that within a sphere whose radius is about 0.4 of its atom's shortest bond. That holds only a third to three quarters of a 4d or 5d ion's spin.", "A label such as O2 counts that element's sites, in the structure's order.", "Without a U, r²SCAN can turn an insulating oxide or halide with moments into a metal.", "r²SCAN can give a metal moments that are too large, or that the real one lacks, and can choose the wrong order."], "caution": "Some of these results are doubtful; see the notes after them.", "structure": {"origin_choice": 2, "cell": {"a": 10.116}, "sites": [["Y", "16c", 0, 0, 0], ["Rh", "16d", 0.5, 0.5, 0.5], ["O", "8a", 0.125, 0.125, 0.125], ["O", "48f", 0.4145, 0.125, 0.125]], "relaxed_in": "r²SCAN", "starting_structure": "a calculated one from the Alexandria database"}, "values": {"magnetic_order": "ferromagnetic", "kind_of_order_is_decided_in_this_method": true, "net_moment_μB_per_formula_unit": 2.0, "magnetisation_T": 0.18, "site_moments_μB": {"Rh": 0.55, "O2": 0.1}, "spin_polarisation_at_fermi_level_percent": -100, "whole_band_gap_of_the_insulating_spin_eV": 1.99, "list_of_orders": [{"order": "parallel spins", "energy_meV_per_magnetic_atom": 0}, {"order": "spins opposed in none of the Rh–Rh pairs at 3.58 Å and half at 6.19 Å (0.6 μB on only 3/4 of the Rh)", "energy_meV_per_magnetic_atom": 13.4}, {"order": "spins opposed in 1/3 of the Rh–Rh pairs at 3.58 Å and 2/3 at 6.19 Å", "energy_meV_per_magnetic_atom": 23}, {"order": "spins opposed in 2/3 of the Rh–Rh pairs at 3.58 Å and 1/3 at 6.19 Å (0.4 μB on Rh)", "energy_meV_per_magnetic_atom": 45}]}, "ground_state": {"method": "r²SCAN", "program": "dft", "energy_above_hull_meV_per_atom": 0}, "notes_on_the_results": {"notes": ["By their coarse meshes of k-points, the list's energies can be several meV off.", "The polarisation is averaged over about 0.1 eV, and is negative since it favours the minority spin.", "This is the lowest state found from six collinear starts. The list's distances and energies, per Rh, are from rougher runs with fewer k-points, on the structure relaxed from parallel spins. With the two compared states relaxed and with the full k-points, the best other state lies 10.8 meV per Rh higher. The list leaves out further states, from +54 up.", "The Rh ions lie on a symmetry axis and, by a rough count from the net moment, may have their d level partly filled, and no run started from a Jahn–Teller distortion that alternates from ion to ion. So r²SCAN could have missed a gap that needs such a distortion, or an order of the orbitals or charges.", "It is a half-metal, with its gap in the majority spin.", "The ground state leaves out spin–orbit coupling, which is strong on Rh, and can change or remove the moments, and with them the order and any gap."]}}